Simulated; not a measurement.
{"formula": "CaNi2GeN", "space_group": "Cmcm", "property": "magnetic ordering temperature, exchange couplings and magnons", "method": {"name": "r²SCAN linear response, with a classical Monte Carlo", "program": "The DFT code and UppASD 6.0.2"}, "notes": ["The spins are turned slightly, with all the electrons free to relax, and the energy is mapped on E = −Σ J e·e over pairs of unit vectors, so a positive J favours parallel spins.", "The response is on a k-mesh of 750 points, with 112 empty bands and a smearing of 0.1 eV.", "The Curie–Weiss temperature is much rougher than an ordering temperature, and can have the wrong sign where couplings compete."], "caution": "Some of these results are doubtful; see the notes after them.", "values": {"curie_temperature_K": null}, "structure": {"cell": {"a": 3.624, "b": 11.127, "c": 6.739}, "sites": [["Ca", "4c", 0, 0.4619, 0.25], ["Ni", "8f", 0, 0.1583, 0.0553], ["Ge", "4c", 0, 0.7341, 0.25], ["N", "4a", 0, 0, 0]], "relaxed_in": "r²SCAN", "starting_structure": "a calculated one from the Alexandria database"}, "ground_state": {"method": "r²SCAN", "program": "dft", "energy_above_hull_meV_per_atom": 71, "magnetic_order": "ferromagnetic", "kind_of_order_is_decided_in_this_method": false}, "notes_on_the_results": {"notes": ["None of the figures below is given as a value, since its spins lie on molecules or small clusters, whose atoms turn together, and the model takes each atom for a spin of its own.", "In this calculation it is a metal. Its spins are Ni 0.35 μB, with what they induce around them. The moment on N (0.20 μB) counts as induced, and not as a spin.", "The chief couplings in meV, each with the first atom's number of such neighbours: Ni–Ni +0.47 (1 at 2.62 Å), −0.37 (2 at 2.83 Å), +13.2 (1 at 3.60 Å), −0.09 (2 at 3.62 Å), +0.14 (1 at 4.11 Å), −0.27 (4 at 4.34 Å), −0.8 (2 at 4.47 Å), +1.5 (2 at 4.88 Å), +0.40 (4 at 5.85 Å), −0.14 (2 at 5.85 Å).", "All of one atom's couplings add up to: Ni +18.6 meV. The model fades them out between 7 and 14 Å, and each sum is of the faded ones, though the chief couplings are given whole.", "Cooled in UppASD, the model ends in a spiral with a period of about 6.0 Å, 0.84 meV per spin below this order. That gain is 8.2% of the cooled state's energy. In that state the Ni–Ni pairs at 4.47 Å that are parallel in this order have a mean cosine of −0.81, and the Ni–Ni pairs at 5.85 Å that are parallel in this order have a mean cosine of +0.06.", "In a classical Monte Carlo (UppASD) the cooled state orders at 32 K, against 78 K in mean field. That state isn't the collinear order that was calculated. Couplings from small turns may not hold so far from the calculated order, so they suggest only that turning some spins would lower it. Moments this small change their size as they turn, which the model leaves out, so the temperatures may be wrong by a factor of two or more. The Curie–Weiss temperature is +72 K.", "The remaining notes are on the crystal's structure and ground state.", "The magnetic order is undecided, since the lowest states are too close to rank with confidence. DFT often gives a metal weak moments that the real one lacks, so this one's may not be real."]}, "run_times": {"this_property": ["r²SCAN single point (10 atoms, 120 k-points, spin-polarised, light settings): 7 s on 4 vCPUs (AMD EPYC).", "r²SCAN single point with exchange couplings (10 atoms, 750 k-points, spin-polarised): 29 min on 16 vCPUs (AMD EPYC).", "UppASD, classical Heisenberg Monte Carlo temperature scan with the model's ground state (4 spins and 690 couplings per cell, supercells of some thousands of spins): 45 s on 16 vCPUs (Intel Xeon).", "Together these used 7.9 vCPU-hours."]}}